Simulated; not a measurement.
{"formula": "In2IrO6", "space_group": "Pnnm", "property": "band gap", "method": {"name": "HSE06, without phonons or spin–orbit coupling", "program": "dft", "known_error": "In our one test on a magnet of a 4d or 5d metal HSE06's gap was about 2 eV wider than the measured one, and in 44 magnetic insulators of 3d metals it missed by 0.7 eV on average."}, "notes": ["Whether the gap is direct is judged in the zone of the magnetic cell, which is twice as large as the crystal's primitive cell and folds its bands.", "Spin–orbit coupling, which is left out, may change this gap.", "The remaining notes are on the crystal's structure and ground state.", "The magnetic orders were compared without spin–orbit coupling, which is strong on Ir, and can change which is lowest.", "r²SCAN can choose the wrong magnetic order, or give one to a crystal that really has none."], "caution": "Some of these results are doubtful; see the notes after them.", "structure": {"cell": {"a": 5.049, "b": 5.38, "c": 8.784}, "sites": [["In", "4e", 0, 0, 0.2004], ["Ir", "2c", 0, 0.5, 0], ["O", "4g", 0.1915, 0.1994, 0], ["O", "8h", 0.2123, 0.6581, 0.1575]], "relaxed_in": "r²SCAN", "starting_structure": "a calculated one from the Alexandria database"}, "values": {"band_gap_eV": 1.7, "gap_type": "indirect", "least_direct_gap_eV": 1.74, "band_gap_with_spin_orbit_eV": null}, "ground_state": {"method": "r²SCAN", "program": "dft", "energy_above_hull_meV_per_atom": 86, "band_gap_eV": 0.52, "band_gap_with_spin_orbit_eV": 0.49, "magnetic_order": "antiferromagnetic"}, "notes_on_the_results": {"notes": ["HSE06 can hold up moments and open a false gap in a compound of a 4d or 5d metal that is really a metal, as many ruthenates and molybdates are.", "HSE06 with spin–orbit coupling isn't set up here for magnets. The change that the coupling makes in r²SCAN would leave a gap of 1.66 eV, but what it does to this partly filled shell there needn't hold in HSE06."]}, "run_times": {"this_property": ["HSE06 single point with band energies (36 atoms, 16 k-points, bands at 7 k-points, spin-polarised): 1.9 min on 16 vCPUs (AMD EPYC)."]}}